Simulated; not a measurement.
{"formula": "ZnO", "space_group": "P6_3mc", "property": "the electronic and static permittivities, Born charges and optical vibrations at Γ", "method": {"name": "the dielectric response, starting from the crystal as relaxed in HSE06", "program": "our DFT code", "run_in": "HSE06", "as_run": ["Our DFT code calculated the response to a field and the vibrations at Γ by perturbation theory in HSE06, for the relaxed crystal."], "by_quantity": ["birefringence: HSE06, of the electrons alone, at long wavelengths; in size", "refractive index: HSE06, of the electrons alone, at long wavelengths"], "in_general": "Perturbation theory gives the electronic permittivity and, except in most magnets, the Born charges. Where it can't take the ground state's functional, another stands in. Harmonic vibrations give the ions' part. Against measurements, r²SCAN's electronic permittivity was typically 5% off (HSE06's 2%), at worst 31% high or 66% low, and the top frequency 3%. Across 120 crystals, r²SCAN's static permittivity was typically 4% off below 20, and 21% above. Our DFT code gives the electrons' response and force constants. A repeat uses VASP. Our own scripts take slopes where runs give only forces or Berry phases, impose symmetry and sum rules, find the modes, and apply Gonze and Lee's formulas."}, "notes": ["Our DFT code calculated the response to a field and the vibrations at Γ by perturbation theory in HSE06, for the relaxed crystal."], "structure": {"cell": {"a": 3.249, "c": 5.223}, "sites": [["Zn", "2b", "1/3", "2/3", 0], ["O", "2b", "1/3", "2/3", 0.3803]], "relaxed_in": "HSE06", "starting_structure": "a measured one from the Crystallography Open Database"}, "values": {"electronic_permittivity": 3.74, "static_permittivity": 8.4, "refractive_index": 1.935, "birefringence": 0.015, "lowest_optical_vibration_at_Γ_in_cm⁻¹": 99, "highest_vibration_at_Γ_without_the_longitudinal_shift_in_cm⁻¹": 550, "highest_vibration_at_Γ_with_the_longitudinal_shift_in_cm⁻¹": 586}, "notes_on_the_results": {"notes": ["Electronic permittivity ε∞, with the ions held: 3.72 in the plane of a and b and 3.78 along c, with a mean of 3.74. Well below the gap and above the vibrations, the mean gives a refractive index of 1.935, and the birefringence is 0.015, with the higher index for a field along c.", "Born charges in e, as means over directions: Zn +2.09, O −2.09. For a shift and a field along c they are +2.13 and −2.13.", "Static permittivity, with the ions free and the cell held: 8.13 in the plane of a and b and 9.03 along c, with a mean of 8.43. Of the 4.68 that the ions add to the mean, 2.93 comes from the vibration at 396 cm⁻¹ (kinetic energy 80% O and 20% Zn) and 1.75 from that at 372 cm⁻¹ (80% O and 20% Zn). The polar vibrations' mean frequency, weighted by what each adds and taken over inverse squares, is 387 cm⁻¹.", "Optical vibrations at Γ, without the longitudinal shift, in cm⁻¹: 99 (×2), 262, 372*, 396* (×2), 426 (×2), 550. Those marked * are infrared-active. The lowest one's kinetic energy is 86% Zn and 14% O, and the highest one's 99% O. With the field that a long polar wave brings, the highest frequency in any direction is 586 cm⁻¹, and that vibration's kinetic energy is 80% O and 20% Zn."]}, "run_times": {"this_calculation": ["Our DFT code, HSE06 DFPT Γ-point phonons with their ground state (4 atoms, 600 k-points): 4.7 min on 16 vCPUs (Intel Xeon).", "Our DFT code, HSE06 single point (4 atoms, 245 k-points): 25 s on 16 vCPUs (Intel Xeon).", "Our DFT code, HSE06 DFPT permittivity and Born charges with their ground state (4 atoms, 245 k-points, 384-point k-mesh for the field's response in a reduced basis, 48-point k-mesh for the exact exchange in that response): 1.9 min on 16 vCPUs (Intel Xeon).", "Together these used 1.9 vCPU-hours."]}}